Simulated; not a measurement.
{"formula": "SrGa2P2", "space_group": "R-3m", "property": "Bader charges", "method": {"name": "r²SCAN, with Bader's analysis of the density", "program": "our DFT code", "known_error": "In our tests on over 100 crystals, our DFT code's and VASP's mean charges of an element differed by 0.01 e in the median, and by about 0.3 e at most, in perchlorates, where our DFT code's match a calculation with all the electrons."}, "notes": ["A Bader charge is not an oxidation state: in a salt it's usually smaller, and in an alloy it also counts how the atoms share the space.", "Our own script averages the atoms' charges, and gives any maximum of the density on a bond between two like atoms of a non-metal or metalloid to those atoms."], "caution": "The crystal's structure or ground state is in some doubt; see the notes after the results.", "values": {"mean_charges_e": {"Sr": 1.4, "Ga": 0.62, "P": -1.32}, "mean_basin_volumes_Å3": {"Sr": 18.6, "Ga": 17.8, "P": 28.8}}, "structure": {"cell": {"a": 3.919, "c": 25.236}, "sites": [["Sr", "3a", 0, 0, 0], ["Ga", "6c", 0, 0, 0.4518], ["P", "6c", 0, 0, 0.2523]], "relaxed_in": "r²SCAN", "starting_structure": "a calculated one, made by putting other elements into a structure from the Materials Project or the Crystallography Open Database and relaxing it with the learned potential PET-OMat"}, "ground_state": {"method": "r²SCAN", "program": "our DFT code", "energy_above_hull_meV_per_atom": 12, "magnetic_order": "none"}, "notes_on_the_results": {"notes": ["The remaining notes are on the crystal's structure and ground state.", "The crystal lies 12 meV per atom above another structure of this formula, one built by analogy with a form of SrGa₂As₂, in space group P2/m.", "In r²SCAN, a gap as narrow as this crystal's is often half the real one, or less."]}, "run_times": {"this_property": ["Our DFT code, r²SCAN single point with Bader charges (5 atoms, 432 k-points): 6 s on 4 vCPUs (AMD EPYC)."]}}